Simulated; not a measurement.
{"formula": "Li4ScPu3Se8", "space_group": "R-3m", "property": "magnetic ground state among collinear orders", "method": {"name": "r²SCAN", "program": "dft", "known_error": "On compounds of Ce, Yb and the actinides in our tests, it told rightly whether a magnet has a net moment or is an antiferromagnet in 29 of 41, and gave moments to 30 of 43 that have no magnetic order."}, "notes": ["The moments are spins alone, and a site's is that within a sphere whose radius is about 0.4 of its atom's shortest bond.", "A label such as Se1 counts that element's sites, in the structure's order.", "The values with spin–orbit coupling rest on a further run, with no atom moved and the spins started along c. All the others leave it out. A small change in an actinide's spin doesn't show that the coupling matters little.", "A partly filled 5f shell has several states in r²SCAN, and a calculation can end in one that is up to 0.1 eV per atom above the lowest, with another gap and another ranking of the magnetic orders.", "The moments on plutonium are the spins alone, without the orbital moment, which opposes the spin and is usually as large or larger. The real moments on plutonium, and their order, may be quite different, or they may vanish. With five 5f electrons plutonium's real moment is about 1 μB at most, and with six it is zero, so a larger spin here doesn't mean a larger real moment.", "r²SCAN puts the filled 5f levels of plutonium too high and the empty ones too low, so the real gap may be much wider than r²SCAN's.", "With spin–orbit coupling a gap in r²SCAN is usually too narrow, so it needn't be nearer the real one than the gap without."], "caution": "Some of these results are doubtful; see the notes after them.", "structure": {"cell": {"a": 8.197, "c": 19.381}, "sites": [["Li", "3a", 0, 0, 0], ["Li", "9e", 0.5, 0, 0], ["Sc", "3b", 0, 0, 0.5], ["Pu", "9d", 0.5, 0, 0.5], ["Se", "6c", 0, 0, 0.253], ["Se", "18h", 0.1587, 0.8413, 0.5828]], "relaxed_in": "r²SCAN", "starting_structure": "a calculated one from the Alexandria database"}, "values": {"magnetic_order": "ferromagnetic", "kind_of_order_is_decided_in_this_method": false, "net_moment_μB_per_formula_unit": 15.0, "magnetisation_T": 0.47, "site_moments_μB": {"Sc": 0.04, "Pu": 4.81, "Se1": -0.08, "Se2": -0.05}, "with_spin_orbit": {"sizes_of_spin_moments_μB": {"Pu": 4.63}, "net_spin_moment_μB_per_formula_unit": 14.56}, "without_it_on_the_same_k_points": {"sizes_of_spin_moments_μB": {"Pu": 4.81}, "net_spin_moment_μB_per_formula_unit": 15.0}}, "ground_state": {"method": "r²SCAN", "program": "dft", "energy_above_hull_meV_per_atom": 6}, "notes_on_the_results": {"notes": ["By their coarse meshes of k-points, the list's energies can be several meV off.", "The magnetic order is undecided, since the lowest states are too close to rank with confidence. One of them has opposed spins and no net moment, and the values are for another.", "This is the lowest state found from eight collinear starts. The list's distances and energies, per Pu, are from rougher runs with fewer k-points, on the structure relaxed from parallel spins. With the full k-points, and relaxed only where that promised a gain, the best other state lies 0.5 meV per Pu higher. The list leaves out further states, from +23 up."]}}